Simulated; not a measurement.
{"formula": "Zr2TiGa2", "space_group": "Immm", "property": "magnetic ground state among collinear orders", "method": {"name": "r²SCAN", "program": "dft", "known_error": "On metals with no moment on V to Ni or in an f shell in our tests, it told rightly whether a magnet has a net moment or is an antiferromagnet in 4 of 7, gave moments to 7 of 18 that have no magnetic order, and made weak magnets' moments several times too large. Its competing phases and elements may have used any of our builds. Put on one zero, their energies agreed within 0.13 meV per atom in nine of ten, but about one magnetic run in fifty ended in another state."}, "notes": ["The moments are spins alone, and a site's is that within a sphere whose radius is about 0.4 of its atom's shortest bond."], "caution": "Some of these results are doubtful; see the notes after them.", "structure": {"cell": {"a": 3.896, "b": 5.849, "c": 8.367}, "sites": [["Zr", "4i", 0, 0, 0.2892], ["Ti", "2b", 0, 0.5, 0.5], ["Ga", "4g", 0, 0.2887, 0]], "relaxed_in": "r²SCAN", "starting_structure": "a calculated one from the Alexandria database"}, "values": {"magnetic_order": "antiferromagnetic", "kind_of_order_is_decided_in_this_method": false, "net_moment_μB_per_formula_unit": 0.0, "site_moments_μB": {"Zr": [0.28, -0.28], "Ti": [0.63, -0.63]}, "list_of_orders": [{"order": "the ground state's order (spins opposed in all of the Ti–Zr pairs at 3.42 Å and none of the Ti–Ti pairs at 3.90 Å)", "energy_meV_per_magnetic_atom": -20}, {"order": "parallel spins (0.2 μB on Zr and 0.8 μB on Ti)", "energy_meV_per_magnetic_atom": 0}, {"order": "spins opposed in half of the Ti–Zr pairs at 3.42 Å and none of the Ti–Ti pairs at 3.90 Å", "energy_meV_per_magnetic_atom": 30}]}, "ground_state": {"method": "r²SCAN", "program": "dft", "energy_above_hull_meV_per_atom": 68}, "notes_on_the_results": {"notes": ["By their coarse meshes of k-points, the list's energies can be several meV off.", "Another structure of this formula, one from Alexandria in space group P4/mbm, lies 64 meV per atom below the crystal.", "The magnetic order is undecided, since the lowest states are too close to rank with confidence. One of them has a net moment of 2.1 μB per formula unit, and the values are for another. Spins are parallel out to 3.90 Å, and opposed in all of the Ti–Ti pairs at 5.46 Å and in none at 5.85 Å. The spins form alternating (001) layers, 4.2 Å apart. Only some starts reach its moments, and DFT often gives such a metal moments that the real one lacks, so this one's may not be real.", "This is the lowest state found from 13 collinear starts. The list's distances and energies, per Ti, are from rougher runs with fewer k-points, on one structure close to the final one. With the two compared states relaxed and with the full k-points, this state lies 3.6 meV per Ti below parallel spins. The list leaves out further states, from +34 up."]}}